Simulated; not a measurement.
{"formula": "HgGeTe", "space_group": "P3m1", "property": "Seebeck coefficient against doping and temperature", "of": {"carriers": "holes"}, "method": {"name": "Boltzmann equation at a constant relaxation time, on r²SCAN's bands with spin–orbit coupling and without rVV10", "program": "The DFT code and BoltzTraP2 26.3.1", "known_error": "In our tests on six undoped semimetals at 300 K, it had the wrong sign in four, and missed the measured coefficients by 9 to 177 μV/K. In later tests with the DFT code on ScAs and WSi₂, whose bands overlap by over 1 eV, it had the right signs, and missed their small coefficients by up to 7 μV/K. Our only test on a doped crystal whose bands overlap by over 0.1 eV in r²SCAN was Cu₃SbSe₄, which is really a semiconductor, and there it missed measured coefficients by up to 340 μV/K."}, "notes": ["Each mass is that of one parabolic band with as many holes and the same conductivity or Seebeck coefficient. Those are of the holes alone, and count the undoped crystal's own among them.", "The values without an axis are for grains of all orientations side by side.", "While one sign of carrier conducts, the coefficient depends on how the relaxation time changes with energy, and not on its length. The second set of values has scattering in proportion to the density of states, which in doped crystals missed measurements by more, nearly always falling short, and sometimes had the wrong sign. Among undoped semimetals it had the measured sign in CoSi, NbP, NbAs, TaAs and ScAs, but on r²SCAN's bands not in Fe₂VAl.", "Doping only moves the Fermi level in the static crystal's bands, which is crude at 10²¹ per cm³. Phonon drag and polarons are left out, and whether the crystal can be so doped or so heated isn't calculated."], "caution": "Some of these results are doubtful; see the notes after them.", "structure": {"cell": {"a": 4.114, "c": 5.531}, "sites": [["Hg", "1a", 0, 0, 0], ["Ge", "1b", "1/3", "2/3", 0.316], ["Te", "1c", "2/3", "1/3", 0.5908]], "relaxed_in": "r²SCAN+rVV10", "starting_structure": "a calculated one from the Alexandria database"}, "values": {"net_doping_per_cm3": [1e+18, 1e+19, 1e+20, 1e+21], "seebeck_coefficient_microvolt_per_K": {"300 K": [-6, -6, -6, -5], "600 K": [-11, -11, -11, -9], "900 K": [-15, -14, -14, -11]}, "seebeck_coefficient_with_scattering_by_density_of_states_microvolt_per_K": {"300 K": [-6, -6, -6, -2], "600 K": [-9, -9, -9, -7], "900 K": [-12, -12, -12, -11]}, "seebeck_coefficient_by_axis_microvolt_per_K": {"a": {"300 K": [-1, -1, -1, 0], "600 K": [-2, -2, -2, 0], "900 K": [-2, -2, -2, 2]}, "c": {"300 K": [-13, -13, -13, -14], "600 K": [-24, -24, -24, -25], "900 K": [-33, -33, -34, -35]}}, "conductivity_over_relaxation_time_1e18_per_ohm_m_s": {"300 K": [290, 290, 290, 270], "600 K": [290, 290, 290, 270], "900 K": [290, 290, 290, 270]}, "conductivity_over_relaxation_time_by_axis_1e18_per_ohm_m_s": {"a": {"300 K": [260, 260, 260, 260], "600 K": [260, 260, 260, 260], "900 K": [270, 270, 270, 260]}, "c": {"300 K": [350, 350, 340, 280], "600 K": [350, 350, 340, 290], "900 K": [350, 350, 350, 290]}}, "undoped_seebeck_coefficient_microvolt_per_K": {"300 K": -6, "600 K": -11, "900 K": -15}, "undoped_seebeck_coefficient_with_scattering_by_density_of_states_microvolt_per_K": {"300 K": -6, "600 K": -9, "900 K": -12}, "undoped_seebeck_coefficient_by_axis_microvolt_per_K": {"a": {"300 K": -1, "600 K": -2, "900 K": -2}, "c": {"300 K": -13, "600 K": -24, "900 K": -33}}, "undoped_conductivity_over_relaxation_time_1e18_per_ohm_m_s": {"300 K": 290, "600 K": 290, "900 K": 290}, "undoped_conductivity_over_relaxation_time_by_axis_1e18_per_ohm_m_s": {"a": {"300 K": 260, "600 K": 260, "900 K": 270}, "c": {"300 K": 350, "600 K": 350, "900 K": 350}}, "undoped_carriers_of_each_sign_per_cm3": {"300 K": 1.4e+21, "600 K": 1.5e+21, "900 K": 1.5e+21}, "fermi_level_below_the_valence_band_top_eV": {"300 K": [0.61, 0.62, 0.63, 0.73], "600 K": [0.61, 0.62, 0.63, 0.73], "900 K": [0.62, 0.62, 0.63, 0.73]}, "conductivity_mass_in_electron_masses": {"300 K": [0.38, 0.38, 0.38, 0.4], "600 K": [0.39, 0.39, 0.39, 0.41], "900 K": [0.39, 0.39, 0.4, 0.41]}, "seebeck_mass_in_electron_masses": {"300 K": [0.75, 0.75, 0.75, 0.74], "600 K": [0.77, 0.77, 0.76, 0.77], "900 K": [0.78, 0.78, 0.78, 0.8]}, "overlap_of_these_bands_eV": 1.18}, "ground_state": {"method": "r²SCAN+rVV10", "program": "dft", "energy_above_hull_meV_per_atom": 131, "magnetic_order": "none"}, "notes_on_the_results": {"notes": ["The undoped crystal's own electrons and holes change the coefficient by 10 μV/K or more up to 10²¹ per cm³ at 300 K, up to 10²¹ at 600 K and up to 10²¹ at 900 K, and the second set's often at heavier doping and lower temperature too. Those values, of which some even have their sign reversed, hang on the overlap, and on giving electrons and holes the same relaxation time. r²SCAN can close a real gap. HSE06 gives these bands no gap.", "The bands have an overlap of 1.18 eV, against an overlap of 0.95 eV without spin–orbit coupling. A narrow gap or an overlap can change much with the method, and these results with it.", "Within 0.3 eV of their top, the valence bands have maxima at a point near k = (0.04, 0.04, 0) (one valley, in one spin–orbit branch). Here k is in the reciprocal axes of the conventional cell. Valleys with a barrier of under 15 meV between them count as one. Where the coupling parts the spins, a valley that is named for a point may lie beside it.", "BoltzTraP2 interpolated the bands from 766 k-points that symmetry leaves distinct, and misses further points in and around the overlap by about 11 meV.", "If the real crystal has a gap, even HSE06 may leave it too narrow or closed, since the structure was relaxed without one, which can move the bonds that set it.", "The undoped values hang on the overlap, and the coefficient above all on the assumption that electrons and holes have the same relaxation time.", "No doping that was calculated gives the coefficient the carriers' own sign, so they have no power factor."]}, "run_times": {"this_property": ["r²SCAN single point, 2 runs (3 atoms): 5 s (144 k-points) and 30 s (3,072 k-points) on 4 vCPUs (AMD EPYC).", "r²SCAN single point with band energies (3 atoms, 700 k-points, bands at 304 k-points): 19 s on 4 vCPUs (AMD EPYC).", "r²SCAN+SOC single point with band energies, 4 runs (3 atoms, 800 k-points): from 6 s (bands at 62 k-points) to 38 s (bands at 299 k-points) on 16 vCPUs, summing to 86 s.", "BoltzTraP2, band interpolation and Boltzmann transport (3 atoms, 10 bands, 766 irreducible k-points): 63 s on 4 vCPUs (AMD EPYC).", "BoltzTraP2, band interpolation and search for valleys (3 atoms, 10 bands, 766 irreducible k-points): 56 s on 4 vCPUs (AMD EPYC).", "Together these used 34 vCPU-minutes."]}}